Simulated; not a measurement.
{"material": "amorphous Zr₅₂Hf₂₅La₂₃ oxide", "nominal_atomic_percent": {"Hf": 8.67, "La": 7.97, "O": 65.34, "Zr": 18.02}, "how_its_cells_were_made": "The learned potential PET-MAD-S 1.6 cooled 6 melts of about 100 atoms (starting temperature 4400 to 4500 K) at 96 to 290 K/ps, with its pressure corrected to DFT's, to 45% of their starting temperature, and then to 300 K in a few ps. VASP, in r²SCAN+rVV10 without spin, then relaxed each glass's atoms and volume at 0 K. Springs kept the hot anions from pairing. So fast a quench leaves more disorder than a real glass has, and the composition may really crystallise or unmix.", "cells": 6, "density": {"method": "The volume that VASP's r²SCAN+rVV10 gave after the learned potential's quench.", "known_error": "It was 4% from the measured density (root mean square) in 45 oxide glasses and dense films.", "g_per_cm3": 6.61}, "thermal_conductivity": {"method": "Calculated by the harmonic theory of Allen and Feldman, in r²SCAN+rVV10 without spin, by our plane-wave PAW DFT code. That relaxed each cell's atoms again at its volume, to 0.003 eV/Å, and found its force constants by perturbation theory, at 500 eV and Γ. They were interpolated to 4×4×4 wavevectors, with the long-ranged forces of the Born charges. A mode's diffusivity sums its couplings to the others by the heat flux, and we gave that sum's delta function a Gaussian's standard deviation of 1 to 1.1 meV, which is four spacings of the lower half of the modes. The modes have Bose–Einstein statistics, and the structure is frozen at every temperature. Anharmonicity, the long free paths of sound waves, any electrons' heat and a film's interfaces are left out.", "known_error": "It usually reads low, and it failed its check on films. For about 55 bulk oxide glasses at room temperature, it gave a median 0.8 of the measured value, and 0.65 to 1.1 for eight in ten. About a quarter of those were measured as diffusivities, which we multiplied by our own heat capacities. For 19 oxide and nitride films the median was 0.8 too, but that range was 0.5 to 1.6, and it predicted the changes between one laboratory's films no better than assuming none. In–Zn and In–Ga–Zn oxides read 0.45 to 0.75, and no oxide of Hf or Zr could be checked. Other temperatures are nearly unchecked, and the cold values can be much lower still, as Si₃N₄'s was at 100 K.", "numerical_tests": "In tests on three to fourteen oxide cells each, other k-points, a higher cutoff or HSE06 moved the value at 300 K by under 2%. Twice the atoms moved Al₂O₃'s by 2%, and SiO₂'s by −1 ± 8%. VASP's force constants, with our own sum, agreed within 3% in two cells.", "cautions": ["Some of these results are doubtful; see the notes after them."], "at_300_k_w_per_m_k": 0.858, "its_standard_error_over_the_cells": 0.01, "by_cell_at_300_k_w_per_m_k": {"1": 0.9, "2": 0.879, "3": 0.857, "4": 0.846, "5": 0.869, "6": 0.798}, "thermal_diffusivity_at_300_k_mm2_per_s": 0.358, "by_temperature_w_per_m_k": {"100 K": 0.428, "150 K": 0.597, "200 K": 0.717, "250 K": 0.8, "300 K": 0.858, "400 K": 0.928, "500 K": 0.966, "600 K": 0.989}, "notes_on_the_results": {"cautions": ["In cell 4, some interpolated modes away from Γ are imaginary, and are left out."]}}, "minimum_thermal_conductivity": {"method": "Cahill and Pohl's formula, for comparison, with the speeds of sound from Voigt's averages of VASP's r²SCAN+rVV10 elastic constants. For those a learned potential proposed how the ions follow a strain.", "known_error": "For about 75 oxides and nitrides, the value at 300 K was a median 1.0 times the measured one, and 0.7 to 1.6 for eight in ten. Such cells' Young's moduli average about a fifth under the measured ones, so the speeds are probably a tenth low.", "longitudinal_and_transverse_speeds_km_per_s": [5.19, 2.71], "at_300_k_w_per_m_k": 0.93, "at_high_temperature_w_per_m_k": 1.0}, "thermodynamics": {"method": "Our harmonic sums over the same r²SCAN+rVV10 modes of our DFT code, at constant volume.", "known_error": "They weren't checked against measurements. They leave out anharmonicity, expansion, the glass transition and the configurational entropy.", "heat_capacity_j_per_g_k": {"100 K": 0.154, "150 K": 0.231, "200 K": 0.29, "250 K": 0.333, "300 K": 0.363, "400 K": 0.401, "500 K": 0.422, "600 K": 0.434}, "vibrational_entropy_at_300_k_j_per_k_and_mole_of_atoms": 20.8, "zero_point_energy_mev_per_atom": 63.9}, "vibrations": {"method": "Our sums over the same harmonic r²SCAN+rVV10 modes and Allen–Feldman diffusivities of our DFT code, with the cells pooled. A participation ratio is 1 where all atoms share a mode's energy equally.", "known_error": "They weren't checked against measurements. In four cells of various glasses, VASP's wavenumbers agreed within about 5 cm⁻¹ (root mean square). So small a cell describes the lowest band poorly, and overstates a localised mode's participation ratio.", "columns": ["per cent of the modes", "their mean diffusivity in mm²/s", "per cent of the conductivity at 300 K", "their mean participation ratio at Γ", "per cent of the infrared intensity at Γ, by the Born charges of every cell"], "by_wavenumber_per_cm": {"0 to 50": [1.8, 0.871, 5.5, 0.15, 0.2], "50 to 100": [7.8, 0.503, 14.0, 0.22, 1.1], "100 to 150": [10.2, 0.422, 15.1, 0.28, 2.1], "150 to 200": [9.1, 0.37, 11.4, 0.36, 4.3], "200 to 250": [9.0, 0.332, 9.8, 0.4, 8.4], "250 to 300": [8.7, 0.31, 8.4, 0.41, 13.0], "300 to 350": [7.9, 0.319, 7.5, 0.4, 17.0], "350 to 400": [7.6, 0.328, 6.9, 0.38, 14.1], "400 to 450": [7.3, 0.319, 6.0, 0.37, 13.0], "450 to 500": [7.1, 0.298, 5.1, 0.34, 9.7], "500 to 550": [6.5, 0.273, 3.8, 0.31, 6.8], "550 to 600": [5.2, 0.266, 2.8, 0.29, 4.3], "600 to 650": [3.1, 0.231, 1.3, 0.27, 1.9], "650 to 700": [3.1, 0.273, 1.4, 0.27, 1.3], "700 to 750": [3.1, 0.199, 0.9, 0.2, 1.2], "750 to 800": [2.0, 0.102, 0.3, 0.09, 1.2], "800 to 850": [0.3, 0.077, 0.0, 0.04, 0.3]}}, "dielectric_response": {"method": "Perturbation theory in r²SCAN+rVV10 by our DFT code, on a shifted 2×2×2 mesh, with the ions' part from the harmonic modes at Γ. One soft mode can dominate that part in a cell, so these are medians over every cell.", "known_error": "These weren't themselves checked against measurements. In 356 oxide cells both constants were a median 2% above those of a method in VASP, whose static constant erred by about 25% against measured oxides. That one was 1.6 to 1.8 times too high for five of nine films with much La or Zr, and only 0.4 to 0.6 of the four highest measured constants, those of Nb₂O₅, SrTa₂O₆, LaLuO₃ and a bismuth borate.", "electronic_dielectric_constant": 4.47, "static_dielectric_constant": 23.5, "mean_born_charges_e": {"Hf": 4.89, "La": 4.28, "O": -2.57, "Zr": 5.07}}, "notes_on_the_results": {"remarks": ["1 of the 6 melts showed Bragg peaks at first, and ended amorphous only when cooled again, faster."]}, "run_times": ["r²SCAN+rVV10 relaxation, perturbation theory with a field and Allen–Feldman sums in our DFT code, 6 runs (98 to 101 atoms): 691 to 780 s each on 16 vCPUs (AMD EPYC)."]}